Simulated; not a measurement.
{"formula": "Rb3Cu2CoCl9", "space_group": "P-3m1", "property": "magnetic ground state among collinear orders", "method": {"name": "r²SCAN+U (U = 2.3 eV on Co)", "program": "dft", "known_error": "On oxides and halides with a U in our tests, it told rightly whether a magnet has a net moment or is an antiferromagnet in 158 of 184, missed measured ordered moments by 0.3 μB on average, and gave an order to 10 of 11 that really have none. Its competing phases and elements may have used any of our builds. Put on one zero, their energies agreed within 0.13 meV per atom in nine of ten, but about one magnetic run in fifty ended in another state."}, "notes": ["The moments are spins alone, and a site's is that within a sphere whose radius is about 0.4 of its atom's shortest bond.", "A label such as Cl1 counts that element's sites, in the structure's order.", "The polarisation is averaged over about 0.1 eV.", "r²SCAN binds monovalent Cu in halides too weakly against divalent Cu and the metal, by 0.3 to 0.5 eV for each Cu atom in our tests against measurement. So it makes the real CuCl, CuBr and CuI unstable, and halides with less Cu too stable."], "caution": "Some of these results are doubtful; see the notes after them.", "structure": {"cell": {"a": 6.911, "c": 8.434}, "sites": [["Rb", "1a", 0, 0, 0], ["Rb", "2d", "1/3", "2/3", 0.3329], ["Cu", "2d", "1/3", "2/3", 0.8366], ["Co", "1b", 0, 0, 0.5], ["Cl", "3e", 0.5, 0, 0], ["Cl", "6i", 0.1671, 0.8329, 0.6665]], "relaxed_in": "r²SCAN+U (U = 2.3 eV on Co)", "starting_structure": "a calculated one from the Alexandria database"}, "values": {"magnetic_order": "ferrimagnetic", "kind_of_order_is_decided_in_this_method": true, "net_moment_μB_per_formula_unit": 1.0, "magnetisation_T": 0.033, "site_moments_μB": {"Cu": -0.53, "Co": 2.59, "Cl1": -0.11, "Cl2": -0.03}, "spin_polarisation_at_fermi_level_percent": 100, "whole_band_gap_of_the_insulating_spin_eV": 2.63, "list_of_orders": [{"order": "parallel spins on Co with Cu opposed", "energy_meV_per_magnetic_atom": 0}, {"order": "spins opposed in none of the Co–Co pairs at 6.91 Å and half at 8.43 Å", "energy_meV_per_magnetic_atom": 14.9}, {"order": "spins opposed in none of the Co–Co pairs at 6.91 Å and all at 8.43 Å (0.3 μB on Cu)", "energy_meV_per_magnetic_atom": 27}, {"order": "spins opposed in 2/3 of the Co–Co pairs at 6.91 Å and none at 8.43 Å (0.4 μB on Cu)", "energy_meV_per_magnetic_atom": 33}]}, "ground_state": {"method": "r²SCAN+U", "program": "dft", "energy_above_hull_meV_per_atom": 29}, "notes_on_the_results": {"notes": ["By their coarse meshes of k-points, the list's energies can be several meV off.", "Spins are parallel out to 4.85 Å, and opposed in all of the Co–Cu pairs at 4.90 Å and in all at 6.87 Å. The pairs that Cl bridges at over 140° are Cu–Cl–Cu at 4.85 Å (180°), all parallel; and Co–Cl–Cu at 4.90 Å (179°), all opposed.", "This is the lowest state found from 14 collinear starts. The list's distances and energies, per Cu or Co atom, are from rougher runs with fewer k-points, on the structure relaxed from parallel spins. With the full k-points, and relaxed only where that promised a gain, the best other state of short period whose large spins aren't parallel (spins opposed in none of the pairs at 6.91 Å and all at 8.43 Å) lies 27 meV per Cu or Co atom higher. An order that turns over less often, as with two layers up and two down, or unevenly, as with one spin in four, lies closer to parallel spins, at +11.3 meV per Cu or Co atom with the full k-points, but isn't counted as the best other state. The list leaves out further states, from +33 up.", "The electrons with a U may settle in several states, and this is the lowest that a search found in this cell.", "The ground state's Fermi level lies about 1.0 eV below a gap of about 1.4 eV, with 2 holes between them for every 15 atoms. It is a half-metal, with its gap in the minority spin.", "The crystal comes out as a metal with its U, which suits insulators: a U favours moments, and an order of charges or orbitals that would open a gap can be missed."]}}